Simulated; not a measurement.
{"formula": "MgZnSe2", "space_group": "Cm", "property": "effective masses", "method": {"name": "r²SCAN+rVV10 without spin–orbit coupling or phonons, as the bare bands' conductivity masses, averaged over each edge's carriers at 300 K", "program": "The DFT code and BoltzTraP2 26.3.1", "known_error": "In our tests against HSE06 with spin–orbit coupling, r²SCAN's mean masses were 8% off for the electrons of 12 semiconductors and 13% off for the holes of nine, which were mostly too light."}, "notes": ["A carrier's mass is the harmonic mean over directions.", "The distance to the next band is the least at one k-point, among the states within 0.1 eV of the edge.", "The remaining notes are on the crystal's structure and ground state.", "The gap in r²SCAN+rVV10 is typically 20 to 30% too narrow, by our tests."], "values": {"electron_mass_mₑ": 0.18, "electron_masses_by_direction_mₑ": {"along b": 0.17, "at 12° from the normal to the ab plane": 0.19, "at 12° from a": 0.19}, "electron_density_of_states_mass_mₑ": 0.18, "effective_density_of_conduction_states_at_300_K_per_cm3": 1.8e+18, "conduction_bottom_at": "Γ", "distance_to_the_next_conduction_band_eV": 1.04, "hole_mass_mₑ": 0.98, "hole_masses_by_direction_mₑ": {"along b": 0.77, "at 21° from the normal to the bc plane": 0.96, "at 21° from c": 1.4}, "hole_density_of_states_mass_mₑ": 2.3, "effective_density_of_valence_states_at_300_K_per_cm3": 8.7e+19, "valence_top_at": "Γ", "distance_to_the_next_valence_band_eV": 0.0}, "structure": {"cell": {"a": 13.559, "b": 4.079, "c": 7.104, "beta": 99.85}, "sites": [["Mg", "2a", 0, 0, 0], ["Mg", "2a", 0.2462, 0, 0.7406], ["Zn", "2a", 0.4946, 0, 0.492], ["Zn", "2a", 0.7485, 0, 0.2498], ["Se", "2a", 0.1914, 0, 0.0687], ["Se", "2a", 0.4372, 0, 0.8004], ["Se", "2a", 0.6782, 0, 0.5455], ["Se", "2a", 0.9321, 0, 0.3162]], "relaxed_in": "r²SCAN+rVV10", "starting_structure": "a calculated one from the Alexandria database"}, "ground_state": {"method": "r²SCAN+rVV10", "program": "dft", "energy_above_hull_meV_per_atom": 26, "magnetic_order": "none"}, "run_times": {"this_property": ["r²SCAN+rVV10 single point with band energies (8 atoms, 60 k-points, bands at 80 k-points): 31 s on 4 vCPUs (AMD EPYC).", "r²SCAN+rVV10 single point with band energies, 4 runs (8 atoms, 60 k-points): from 19 s (bands at 276 k-points) to 36 s (bands at 320 k-points) on 16 vCPUs, summing to 1.8 min.", "BoltzTraP2, band interpolation and Boltzmann transport (8 atoms, 5 bands, 596 irreducible k-points): 7 s on 4 vCPUs (AMD EPYC).", "Together these used 32 vCPU-minutes."]}}